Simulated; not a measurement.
{"formula": "Ge5SeS4", "space_group": "C2/m", "property": "Seebeck coefficient against doping and temperature", "of": {"carriers": "electrons"}, "method": {"name": "Boltzmann equation at a constant relaxation time, on HSE06's bands with spin–orbit coupling, as our own script fitted them to its levels and r²SCAN's", "program": "The DFT code and BoltzTraP2 26.3.1", "known_error": "In our tests on five undoped semimetals at 300 K, it had the wrong sign in two, and missed the measured coefficients by 8 to 79 μV/K, while it gave another, Fe₂VAl, a false gap of about 1 eV. In later tests with the DFT code on ScAs and WSi₂, whose bands overlap by over 1 eV, it had the right signs, and missed their small coefficients by up to 7 μV/K. In our tests on 16 doped crystals with gaps under 1 eV in r²SCAN, it missed 66 measured coefficients by 20 μV/K in the median, and nine in ten by under 70."}, "notes": ["BoltzTraP2 interpolated the bands from 617 k-points that symmetry leaves distinct, and misses further points near the edges by about 7 meV.", "The undoped values hang on the gap, and the coefficient above all on the assumption that electrons and holes have the same relaxation time.", "Each mass is that of one parabolic band with as many electrons and the same conductivity or Seebeck coefficient. Those are of the electrons alone, and count the undoped crystal's own among them.", "The values without an axis are for grains of all orientations side by side. In so low a symmetry the axes are the conductivity's principal ones, which are found anew at each doping and temperature.", "While one sign of carrier conducts, the coefficient depends on how the relaxation time changes with energy, and not on its length. The second set of values has scattering in proportion to the density of states, which in doped crystals missed measurements by more, nearly always falling short, and sometimes had the wrong sign.", "Doping only moves the Fermi level in the static crystal's bands, which is crude at 10²¹ per cm³. Phonon drag and polarons are left out, and whether the crystal can be so doped or so heated isn't calculated."], "caution": "Some of these results are doubtful; see the notes after them.", "values": {"net_doping_per_cm3": [1e+18, 1e+19, 1e+20, 1e+21], "seebeck_coefficient_microvolt_per_K": {"300 K": [-318, -186, -84, -30], "600 K": [33, -233, -155, -60], "900 K": [55, -73, -203, -89]}, "seebeck_coefficient_with_scattering_by_density_of_states_microvolt_per_K": {"300 K": [-88, -110, -26, -6], "600 K": [157, 20, -62, -10], "900 K": [125, 119, -52, -18]}, "seebeck_coefficient_by_axis_microvolt_per_K": {"best conducting": {"300 K": [-322, -186, -81, -31], "600 K": [27, -233, -152, -60], "900 K": [51, -76, -200, -89]}, "second": {"300 K": [-314, -185, -85, -30], "600 K": [36, -233, -156, -61], "900 K": [58, -71, -205, -92]}, "third": {"300 K": [-318, -188, -85, -30], "600 K": [37, -234, -157, -58], "900 K": [55, -73, -206, -87]}}, "conductivity_over_relaxation_time_1e18_per_ohm_m_s": {"300 K": [0.21, 1.8, 13, 99], "600 K": [1.0, 1.7, 13, 95], "900 K": [3.3, 3.2, 12, 90]}, "conductivity_over_relaxation_time_by_axis_1e18_per_ohm_m_s": {"best conducting": {"300 K": [0.22, 1.9, 14, 100], "600 K": [1.1, 1.8, 13, 98], "900 K": [3.4, 3.3, 13, 92]}, "second": {"300 K": [0.21, 1.8, 13, 99], "600 K": [1.0, 1.7, 13, 96], "900 K": [3.3, 3.2, 12, 92]}, "third": {"300 K": [0.19, 1.6, 12, 95], "600 K": [0.98, 1.6, 12, 92], "900 K": [3.1, 3.0, 11, 86]}}, "undoped_seebeck_coefficient_microvolt_per_K": {"300 K": 137, "600 K": 89, "900 K": 68}, "undoped_seebeck_coefficient_with_scattering_by_density_of_states_microvolt_per_K": {"300 K": 245, "600 K": 156, "900 K": 124}, "undoped_seebeck_coefficient_by_axis_microvolt_per_K": {"best conducting": {"300 K": 132, "600 K": 83, "900 K": 64}, "second": {"300 K": 136, "600 K": 92, "900 K": 72}, "third": {"300 K": 143, "600 K": 92, "900 K": 69}}, "undoped_conductivity_over_relaxation_time_1e18_per_ohm_m_s": {"300 K": 0.1, "600 K": 1.1, "900 K": 3.4}, "undoped_conductivity_over_relaxation_time_by_axis_1e18_per_ohm_m_s": {"best conducting": {"300 K": 0.11, "600 K": 1.2, "900 K": 3.5}, "second": {"300 K": 0.1, "600 K": 1.1, "900 K": 3.4}, "third": {"300 K": 0.094, "600 K": 1.1, "900 K": 3.2}}, "undoped_carriers_of_each_sign_per_cm3": {"300 K": 1.4e+17, "600 K": 2e+18, "900 K": 7.4e+18}, "fermi_level_above_the_conduction_band_bottom_eV": {"300 K": [-0.04, 0.03, 0.16, 0.44], "600 K": [-0.11, -0.03, 0.13, 0.43], "900 K": [-0.14, -0.09, 0.08, 0.41]}, "conductivity_mass_in_electron_masses": {"300 K": [0.15, 0.16, 0.21, 0.29], "600 K": [0.19, 0.19, 0.22, 0.3], "900 K": [0.22, 0.22, 0.24, 0.31]}, "seebeck_mass_in_electron_masses": {"300 K": [0.37, 0.4, 0.63, 1.0], "600 K": [0.52, 0.54, 0.69, 1.0], "900 K": [0.67, 0.68, 0.77, 1.1]}, "highest_power_factor_over_relaxation_time_1e10_W_per_m_K2_s": {"300 K": 11, "600 K": 38, "900 K": 74}, "doping_at_that_power_factor_per_cm3": {"300 K": 3e+20, "600 K": 4e+20, "900 K": 6e+20}, "seebeck_coefficient_at_that_power_factor_microvolt_per_K": {"300 K": -58, "600 K": -91, "900 K": -109}, "with_a_coefficient_of_at_least_100_microvolt_per_K": {"highest_power_factor_over_relaxation_time_1e10_W_per_m_K2_s": {"300 K": 8.0, "600 K": 38}, "doping_at_that_power_factor_per_cm3": {"300 K": 5e+19, "600 K": 3e+20}, "seebeck_coefficient_at_that_power_factor_microvolt_per_K": {"300 K": -101, "600 K": -100}}, "gap_of_these_bands_eV": 0.14}, "structure": {"cell": {"a": 12.755, "b": 3.851, "c": 9.456, "beta": 119.45}, "sites": [["Ge", "2a", 0, 0, 0], ["Ge", "4i", 0.2046, 0, 0.8021], ["Ge", "4i", 0.4024, 0, 0.614], ["Se", "2c", 0, 0, 0.5], ["S", "4i", 0.1998, 0, 0.2923], ["S", "4i", 0.4049, 0, 0.105]], "relaxed_in": "r²SCAN", "starting_structure": "a calculated one from the Alexandria database"}, "ground_state": {"method": "r²SCAN", "program": "dft", "energy_above_hull_meV_per_atom": 156, "magnetic_order": "none"}, "notes_on_the_results": {"notes": ["The bands are r²SCAN's, corrected by a fit to HSE06's own levels at 53 k-points. Near the edges the fit misses a point that is left out of it by about 11 meV, on average.", "The bands have a gap of 0.14 eV, against a gap of 0.02 eV in r²SCAN with spin–orbit coupling. A narrow gap or an overlap can change much with the method, and these results with it. HSE06 was made self-consistent on a thin k-mesh, which can widen a narrow gap by about 0.05 eV.", "Within 0.3 eV of their bottom, the conduction bands have minima at the zone-boundary point k = (0.5, 0.5, −0.5) (2 valleys), at the zone-boundary point k = (1, 0, −0.5) (one valley) and at the zone-boundary point k = (0, 0, 0.5) (one valley, 0.01 eV higher). Here k is in the reciprocal axes of the conventional cell. Valleys with a barrier of under 15 meV between them count as one.", "If the real crystal has a gap, even HSE06 may leave it too narrow or closed, since the structure was relaxed without one, which can move the bonds that set it.", "The undoped crystal's own electrons and holes change the coefficient by 10 μV/K or more up to 10¹⁸ per cm³ at 300 K, up to 10¹⁹ at 600 K and up to 10¹⁹ at 900 K, and the second set's often at heavier doping and lower temperature too. Those values, of which some even have their sign reversed, hang on the gap, and on giving electrons and holes the same relaxation time.", "The highest power factor is sought among the dopings of 10¹⁷ to 10²¹ per cm³ that give the coefficient the carriers' own sign, and leave the Fermi level within 0.5 eV of the gap. At 300 and 600 K its coefficient is under 100 μV/K in size, so the carriers' own conduction of heat would leave a poor thermoelectric.", "The remaining notes are on the crystal's structure and ground state.", "The ground state's bands, in r²SCAN, touch or overlap only slightly, and that functional can close a real gap."]}, "run_times": {"this_property": ["r²SCAN+SOC single point with band energies, 11 runs (10 atoms, 108 k-points): from 10 s (bands at 11 k-points) to 31 s (bands at 88 k-points) on 16 vCPUs (AMD EPYC), summing to 4.1 min.", "Gaussian-process model of a hybrid's correction to the bands, 4 runs: 2 s each on 4 vCPUs (AMD EPYC), summing to 8 s.", "HSE06+SOC single point with band energies, 3 runs (10 atoms, 24 k-points, light settings): from 63 s (bands at 12 k-points) to 95 s (bands at 18 k-points) on 16 vCPUs (AMD EPYC), summing to 3.9 min.", "BoltzTraP2, band interpolation and Boltzmann transport (10 atoms, 9 bands, 617 irreducible k-points): 34 s on 4 vCPUs (AMD EPYC).", "BoltzTraP2, band interpolation and search for valleys (10 atoms, 9 bands, 617 irreducible k-points): 27 s on 4 vCPUs (AMD EPYC).", "Together these used 2.2 vCPU-hours."]}}